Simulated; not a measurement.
{"formula": "CuInMo2O8", "space_group": "C2/c", "property": "spin–orbit splittings at the band edges", "method": {"name": "r²SCAN with spin–orbit coupling", "program": "dft", "known_error": "In our tests on 11 semiconductors with no atom heavier than tellurium, r²SCAN's split-off energies were typically 5% under the measured ones (in Carrier and Wei, arXiv:cond-mat/0403409), while its gaps are usually too narrow, and its spin splittings have had only one test against measurement (Sakano et al., arXiv:1205.3005)."}, "notes": ["The bands, and so the gap, were made self-consistent with spin–orbit coupling, with no atom moved.", "The crystal has an inversion, which with time reversal keeps every level twofold, so no band's spins are split.", "Coordinates of k are in the reciprocal axes of the conventional cell.", "The remaining notes are on the crystal's structure and ground state.", "r²SCAN puts Cu's and Ag's filled d levels too high, so such a compound's gap is typically 0.8 to 1.5 eV too narrow, and can close."], "structure": {"cell": {"a": 9.552, "b": 11.612, "c": 4.94, "beta": 91.05}, "sites": [["Cu", "4e", 0, 0.1559, 0.25], ["In", "4e", 0, 0.6571, 0.25], ["Mo", "8f", 0.2398, 0.0915, 0.7515], ["O", "8f", 0.1175, 0.1883, 0.5927], ["O", "8f", 0.1299, 0.3152, 0.1018], ["O", "8f", 0.1456, 0.4489, 0.5556], ["O", "8f", 0.1397, 0.0518, 0.0567]], "relaxed_in": "r²SCAN", "starting_structure": "a measured one from the Crystallography Open Database"}, "values": {"r²SCAN_gap_without_the_coupling_eV": 0.54, "r²SCAN_gap_with_the_coupling_eV": 0.53, "valence_top_at": "near k = (0.67, 0, −0.5)", "conduction_bottom_at": "near k = (0.06, 1, 0.14)", "valence_spin_splitting_meV": 0, "valence_spin_splitting_coefficient_α_eV_Å": 0, "conduction_spin_splitting_meV": 0, "conduction_spin_splitting_coefficient_α_eV_Å": 0}, "ground_state": {"method": "r²SCAN", "program": "dft", "energy_above_hull_meV_per_atom": 0, "magnetic_order": "none"}, "notes_on_the_results": {"notes": ["Without the coupling, neither edge is a threefold level that lies clear of the other bands, so no split-off energy is given."]}, "run_times": {"this_property": ["r²SCAN+SOC single point with band energies (24 atoms, 54 k-points, with a search for the band edges over many further k-points): 32 s on 16 vCPUs (AMD EPYC)."]}}